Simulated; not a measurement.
{"material": "amorphous Hf₀.₆B₀.₄O₁.₈ on InGaAs₂", "family": "amorphous insulators on silicon, germanium and other cubic channels", "design": {"channel": "InGaAs2", "host": "Hf", "guest": "B", "share": 0.4, "nitrogen": 0}, "what": "one cell of amorphous Hf₀.₆B₀.₄O₁.₈", "formula": "Hf24B16O72", "method": "Quenched from the melt with the learned potential PET-MAD, which also gave the vibrations, and relaxed with its cell in r²SCAN (our DFT code). The gap with vibrations is from one snapshot, so its difference from the gap at rest is noisy. A gap is at Γ. It passes over one filled level for every 20 anions, and up to as many empty ones that are spread over fewer than ten atoms. The optical permittivity is from r²SCAN in VASP.", "check_against_measurements": {"summary": "This method failed its check, against internal photoemission from one group on 12 channels and photoemission from seven groups on silicon. Between channels, a change in the insulator's conduction edge over the channel's valence edge was 0.68 eV off (root mean square), where 0.5 was allowed and predicting no change gives 0.70. A change of insulator was 0.69 eV off for electrons, against 0.64, and 0.87 for holes, against 0.92. Without silica, both were about twice as far off as predicting no change. Against internal photoemission, the conduction edges of insulators other than silica lay 0.5 eV too low on silicon, on average, and 0.5 eV too high on germanium. Barriers for holes were 0.7 eV too high on average, and Al₂O₃'s and HfO₂'s on silicon 0.9 to 2.3 eV too high. Nine of the alloy channels weren't compared, SiGe among them. The channel's gap, which the barrier for electrons subtracts, is unchecked, as are the density, the permittivity and the bonds.", "properties": {}}, "caveats": ["By our own rule, a cell is partly crystallised if its cations' strongest Bragg peak is over half a perfect crystal's. Glassy ones have 0.15 to 0.4 of it, and some lie between.", "The hybrid's gaps of these glasses can miss those of real films by about 2 eV either way. Silica's is 9.9 eV against a measured 8.9 (Afanas'ev and Stesmans, 2000)."], "quench_ps": 13.8, "partly_crystallised": false, "density_g_cm3": 6.588, "optical_permittivity_zz": 3.377, "gap_ev": {"r2scan": 5.124, "hse06": 6.263, "dielectric_dependent_pbe0": 7.484, "dielectric_dependent_pbe0_with_vibrations": 7.186}, "cations": {"B": {"anions_around": 3.0, "median_bond_angstrom": 1.374}, "Hf": {"anions_around": 6.5, "median_bond_angstrom": 2.128}}, "largest_force_left_ev_angstrom": 0.247, "structure_from_learned_potential": {"lattice_angstrom": [[11.367, 0.0, 0.0], [0.0, 11.367, 0.0], [0.0, 0.0, 11.367]], "sites_fractional": [["Hf", 0.0698, 0.2644, 0.1097], ["B", 0.0566, 0.5462, 0.1055], ["O", 0.0754, 0.407, 0.7419], ["Hf", 0.7279, 0.5599, 0.7365], ["O", 0.3045, 0.3636, 0.8528], ["O", 0.7067, 0.256, 0.9607], ["Hf", 0.0502, 0.8879, 0.5449], ["Hf", 0.7084, 0.875, 0.1959], ["Hf", 0.4451, 0.644, 0.3036], ["O", 0.7623, 0.0724, 0.4218], ["Hf", 0.2076, 0.7055, 0.773], ["O", 0.337, 0.7517, 0.6174], ["O", 0.2833, 0.1341, 0.7675], ["O", 0.3724, 0.3525, 0.6443], ["O", 0.8581, 0.2655, 0.8043], ["O", 0.2521, 0.8051, 0.9113], ["O", 0.7265, 0.871, 0.3851], ["O", 0.3917, 0.0436, 0.3991], ["O", 0.9124, 0.5213, 0.7327], ["Hf", 0.7982, 0.7068, 0.43], ["O", 0.2013, 0.9641, 0.2552], ["O", 0.0633, 0.1124, 0.2081], ["O", 0.0942, 0.7888, 0.6765], ["Hf", 0.3531, 0.4058, 0.472], ["O", 0.0658, 0.823, 0.108], ["Hf", 0.4215, 0.4823, 0.7752], ["O", 0.0884, 0.5957, 0.8319], ["O", 0.4711, 0.6316, 0.1305], ["O", 0.1306, 0.2248, 0.9392], ["O", 0.1599, 0.5527, 0.1772], ["O", 0.7359, 0.9406, 0.5823], ["Hf", 0.3819, 0.9619, 0.2182], ["Hf", 0.4059, 0.3273, 0.2036], ["B", 0.0262, 0.5146, 0.7742], ["O", 0.8969, 0.8026, 0.988], ["O", 0.2481, 0.2915, 0.1275], ["Hf", 0.318, 0.2162, 0.9654], ["Hf", 0.9226, 0.3514, 0.6405], ["O", 0.6881, 0.733, 0.0633], ["B", 0.6281, 0.9298, 0.6329], ["B", 0.9874, 0.7557, 0.0508], ["Hf", 0.8686, 0.4514, 0.2578], ["O", 0.5311, 0.9203, 0.5679], ["O", 0.1682, 0.4666, 0.3773], ["O", 0.2108, 0.9446, 0.5253], ["O", 0.045, 0.1934, 0.6953], ["B", 0.3947, 0.149, 0.3462], ["O", 0.3052, 0.0553, 0.0595], ["O", 0.5934, 0.6221, 0.382], ["Hf", 0.3703, 0.8937, 0.5034], ["B", 0.7394, 0.9648, 0.4619], ["O", 0.8047, 0.5352, 0.3939], ["O", 0.3834, 0.4745, 0.2918], ["O", 0.4131, 0.9644, 0.7662], ["B", 0.7391, 0.6514, 0.1367], ["B", 0.1024, 0.0227, 0.2817], ["O", 0.7333, 0.6395, 0.577], ["B", 0.5129, 0.9101, 0.8103], ["Hf", 0.1885, 0.9185, 0.03], ["O", 0.5187, 0.8347, 0.9018], ["B", 0.3878, 0.0792, 0.7996], ["O", 0.7592, 0.3997, 0.6121], ["O", 0.9394, 0.1996, 0.5186], ["O", 0.5205, 0.3773, 0.4588], ["O", 0.4567, 0.3217, 0.0321], ["O", 0.9957, 0.6336, 0.0541], ["O", 0.747, 0.4314, 0.8776], ["O", 0.9322, 0.1832, 0.0251], ["O", 0.0062, 0.4348, 0.0962], ["O", 0.3374, 0.8296, 0.11], ["Hf", 0.4147, 0.7232, 0.9924], ["B", 0.1128, 0.5296, 0.287], ["O", 0.5908, 0.354, 0.1982], ["O", 0.7863, 0.7076, 0.2352], ["O", 0.675, 0.9596, 0.0373], ["O", 0.7374, 0.2042, 0.2022], ["O", 0.7435, 0.5284, 0.1261], ["Hf", 0.8942, 0.1306, 0.323], ["O", 0.3524, 0.6205, 0.8636], ["B", 0.9851, 0.1302, 0.605], ["B", 0.3306, 0.638, 0.5814], ["O", 0.377, 0.806, 0.3529], ["B", 0.681, 0.2954, 0.2549], ["O", 0.0241, 0.0072, 0.375], ["B", 0.7764, 0.3145, 0.8748], ["O", 0.5389, 0.5097, 0.9077], ["O", 0.6232, 0.9277, 0.757], ["O", 0.183, 0.3406, 0.5344], ["O", 0.4436, 0.1465, 0.234], ["Hf", 0.9898, 0.1171, 0.865], ["O", 0.9499, 0.7714, 0.4629], ["O", 0.3632, 0.5928, 0.4762], ["Hf", 0.6561, 0.4774, 0.4863], ["O", 0.2816, 0.563, 0.6633], ["O", 0.8359, 0.0215, 0.8933], ["O", 0.9988, 0.5579, 0.299], ["O", 0.7288, 0.708, 0.8165], ["Hf", 0.7499, 0.8484, 0.9129], ["O", 0.9668, 0.0164, 0.629], ["O", 0.3404, 0.2527, 0.3716], ["B", 0.1077, 0.413, 0.4732], ["O", 0.5621, 0.5168, 0.6691], ["O", 0.9527, 0.2948, 0.2646], ["Hf", 0.7745, 0.1041, 0.0472], ["O", 0.0899, 0.9888, 0.9064], ["O", 0.8335, 0.0088, 0.1948], ["O", 0.733, 0.3462, 0.3497], ["Hf", 0.2175, 0.2935, 0.7142], ["O", 0.5455, 0.9032, 0.2257], ["O", 0.4552, 0.1366, 0.878], ["Hf", 0.6186, 0.4127, 0.0188], ["O", 0.9975, 0.4336, 0.5026]]}, "structure_after_r2scan": {"lattice_angstrom": [[11.256, 0.074, -0.134], [0.074, 10.988, 0.297], [-0.134, 0.297, 11.44]], "sites_fractional": [["Hf", 0.0752, 0.2605, 0.1008], ["B", 0.03, 0.5501, 0.094], ["O", 0.0778, 0.4048, 0.746], ["Hf", 0.7293, 0.561, 0.7459], ["O", 0.3216, 0.3505, 0.8462], ["O", 0.6944, 0.2447, 0.9157], ["Hf", 0.0669, 0.882, 0.5487], ["Hf", 0.723, 0.8802, 0.205], ["Hf", 0.4279, 0.679, 0.3266], ["O", 0.7665, 0.0462, 0.441], ["Hf", 0.2191, 0.7056, 0.8043], ["O", 0.3525, 0.7701, 0.6179], ["O", 0.2811, 0.1231, 0.7304], ["O", 0.3666, 0.3683, 0.6339], ["O", 0.8704, 0.2632, 0.7998], ["O", 0.2649, 0.7752, 0.965], ["O", 0.7793, 0.8419, 0.391], ["O", 0.3774, 0.0709, 0.3903], ["O", 0.917, 0.5298, 0.7366], ["Hf", 0.8542, 0.6624, 0.4208], ["O", 0.2076, 0.9272, 0.2538], ["O", 0.1033, 0.0942, 0.1756], ["O", 0.1174, 0.8054, 0.6987], ["Hf", 0.3419, 0.4184, 0.4572], ["O", 0.045, 0.8162, 0.1298], ["Hf", 0.4294, 0.4857, 0.7608], ["O", 0.0968, 0.5878, 0.8466], ["O", 0.4775, 0.5279, 0.0763], ["O", 0.1436, 0.2078, 0.9337], ["O", 0.13, 0.5632, 0.1707], ["O", 0.7272, 0.8937, 0.5861], ["Hf", 0.3967, 0.9668, 0.2347], ["Hf", 0.402, 0.3781, 0.1795], ["B", 0.0304, 0.5141, 0.7812], ["O", 0.8483, 0.8215, 0.052], ["O", 0.2487, 0.3147, 0.1043], ["Hf", 0.3331, 0.2042, 0.9777], ["Hf", 0.9186, 0.3587, 0.6437], ["O", 0.6338, 0.7197, 0.0809], ["B", 0.6301, 0.9464, 0.6311], ["B", 0.9553, 0.762, 0.0758], ["Hf", 0.8529, 0.4206, 0.2437], ["O", 0.5404, 0.9975, 0.5684], ["O", 0.1497, 0.4939, 0.3757], ["O", 0.2099, 0.9759, 0.5327], ["O", 0.0448, 0.1828, 0.6931], ["B", 0.3756, 0.1741, 0.3216], ["O", 0.3213, 0.0223, 0.0641], ["O", 0.5822, 0.6368, 0.384], ["Hf", 0.3765, 0.9356, 0.5315], ["B", 0.7559, 0.9281, 0.4719], ["O", 0.7792, 0.4886, 0.3818], ["O", 0.3673, 0.5134, 0.2872], ["O", 0.4048, 0.9457, 0.7517], ["B", 0.7105, 0.6419, 0.1471], ["B", 0.1157, 0.0086, 0.2681], ["O", 0.7669, 0.6314, 0.5666], ["B", 0.5113, 0.9067, 0.8063], ["Hf", 0.1836, 0.9024, 0.0575], ["O", 0.5259, 0.8375, 0.9064], ["B", 0.3754, 0.0648, 0.785], ["O", 0.7495, 0.4011, 0.6306], ["O", 0.9363, 0.2117, 0.5178], ["O", 0.5112, 0.3892, 0.4636], ["O", 0.4755, 0.3019, 0.0274], ["O", 0.9639, 0.6427, 0.043], ["O", 0.7823, 0.4321, 0.8957], ["O", 0.9361, 0.1818, 0.0156], ["O", 0.989, 0.4334, 0.0883], ["O", 0.3939, 0.7759, 0.1656], ["Hf", 0.4456, 0.7011, 0.0133], ["B", 0.0859, 0.5435, 0.28], ["O", 0.5699, 0.3452, 0.2374], ["O", 0.7716, 0.6947, 0.2361], ["O", 0.6667, 0.9706, 0.0446], ["O", 0.7276, 0.2781, 0.1279], ["O", 0.7287, 0.5204, 0.1263], ["Hf", 0.8894, 0.1285, 0.3482], ["O", 0.3871, 0.6287, 0.8599], ["B", 0.9837, 0.1291, 0.6011], ["B", 0.324, 0.6577, 0.5876], ["O", 0.3903, 0.8414, 0.3893], ["B", 0.6724, 0.2839, 0.2376], ["O", 0.0359, 0.0091, 0.3587], ["B", 0.7844, 0.3138, 0.8663], ["O", 0.5789, 0.4844, 0.8572], ["O", 0.6206, 0.932, 0.7555], ["O", 0.1708, 0.3567, 0.5322], ["O", 0.4185, 0.1612, 0.2119], ["Hf", 0.9977, 0.1104, 0.867], ["O", 0.0019, 0.7423, 0.4657], ["O", 0.3418, 0.6103, 0.4811], ["Hf", 0.6401, 0.4971, 0.4979], ["O", 0.2749, 0.5831, 0.6746], ["O", 0.8342, 0.0159, 0.8919], ["O", 0.9656, 0.5582, 0.2899], ["O", 0.7417, 0.7095, 0.8314], ["Hf", 0.7292, 0.8591, 0.9167], ["O", 0.9612, 0.0094, 0.6083], ["O", 0.327, 0.2847, 0.3413], ["B", 0.0951, 0.4408, 0.476], ["O", 0.5583, 0.5543, 0.649], ["O", 0.9712, 0.2777, 0.2598], ["Hf", 0.7703, 0.1155, 0.0335], ["O", 0.0897, 0.9667, 0.9231], ["O", 0.8178, 0.0432, 0.2043], ["O", 0.7515, 0.2659, 0.3283], ["Hf", 0.2211, 0.2951, 0.7102], ["O", 0.5673, 0.9241, 0.2525], ["O", 0.4407, 0.1106, 0.8712], ["Hf", 0.6216, 0.4082, 0.0122], ["O", 0.9875, 0.471, 0.5115]]}, "run_times": ["r²SCAN and HSE06 on the channel's crystal in our DFT code (8 atoms): 279 s on 16 vCPUs (AMD EPYC).", "melt, quench and vibrations of the glass with PET-MAD, 6 runs (112 atoms): 1,293 to 2,456 s each on 4 vCPUs (AMD EPYC, Intel Xeon).", "r²SCAN relaxation of the glass in our DFT code, 6 runs (112 atoms): 254 to 1,064 s each on 16 vCPUs (AMD EPYC, Intel Xeon).", "levels of the glass in our DFT code, once with HSE06 and twice with dielectric-dependent PBE0, 6 runs (112 atoms): 406 to 943 s each on 16 vCPUs (AMD EPYC, Intel Xeon).", "melt and quench of the insulator on the channel with PET-MAD, 10 runs (254 atoms): 772 to 2,108 s each on 16 vCPUs (AMD EPYC, Intel Xeon).", "r²SCAN relaxation of the stack in our DFT code, 10 runs (254 atoms): 382 to 795 s each on 16 vCPUs (Intel Xeon)."]}